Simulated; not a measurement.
{"formula": "YCuO2", "space_group": "R-3m", "property": "point defect", "of": {"defect": "Ni on Cu's site"}, "method": {"name": "r²SCAN supercell at one k-point, searched from several starting structures in PBEsol, corrected for its size, and set against HSE06's band edges", "program": "VASP 6.6.1, with our DFT code for the band edges and the permittivity, and pydefect 0.10.1 for the correction", "known_error": "Twenty-nine levels of Ti to Cu, nearly all in tetrahedral semiconductors, were 0.2 eV from measured ones on average, but both in gaps of over 3.5 eV were 0.8 too high; formation energies were 0.5 eV off for Schottky and Frenkel pairs, nearly all in halides, and a like calculation of neutral oxygen vacancies was 0.8 eV off."}, "notes": ["Charges from +3 to −1 were calculated, in a supercell of 64 atoms whose images lie 9.9 Å apart. There, at one mean-value k-point, away from Γ, VASP relaxed 20 defect structures with PBEsol, and then, with r²SCAN, the best at each charge that the defect held. A relaxation stops, often at its first step in the second functional, once it is predicted to gain under 4 meV more in the first or 8 meV in the second, and that gain is counted. One that runs out of steps may have up to 50 meV left. The size correction (after Kumagai and Oba) uses a static permittivity of 7.7 to 11.7 by axis.", "Only the nearest neighbours are listed, so longer bonds may be left out.", "The remaining notes are on the crystal's structure and ground state.", "r²SCAN binds monovalent Cu in oxides too weakly against divalent Cu and the metal, by about 0.1 eV for each Cu atom in our test against measurement. So it makes Cu₂O unstable against CuO and Cu, though the real one is stable.", "r²SCAN puts Cu's and Ag's filled d levels too high, so such a compound's gap is typically 0.8 to 1.5 eV too narrow, and can close."], "caution": "Some of these results are doubtful; see the notes after them.", "structure": {"cell": {"a": 3.533, "c": 17}, "sites": [["Y", "3a", 0, 0, 0], ["Cu", "3b", 0, 0, 0.5], ["O", "6c", 0, 0, 0.3936]], "relaxed_in": "r²SCAN", "starting_structure": "a calculated one from the Materials Project"}, "values": {"stable_charges": null, "transition_levels": null, "formation_energy_with_fermi_level_at_valence_band_top_eV": null, "formation_energy_with_fermi_level_in_mid_gap_eV": null}, "ground_state": {"method": "r²SCAN", "program": "our DFT code", "energy_above_hull_meV_per_atom": 21, "magnetic_order": "none"}, "notes_on_the_results": {"notes": ["The band edges are HSE06's, by our DFT code, 3.9 eV apart. Aligned by the mean electrostatic potential, HSE06's valence-band top lies 0.73 eV below r²SCAN's, and its conduction-band bottom 0.23 eV above r²SCAN's, whose gap is 2.95 eV with the supercell's settings. Unless it is said below, a deep level stays put while those edges move, so its depth changes by that edge's shift.", "The defect's levels aren't settled, since at a charge of −1 a run didn't finish or didn't settle.", "The study goes on without counting those runs of the defect, so none of the numbers below is settled. As the Fermi level rises through the gap, the defect's charge goes from +1 to 0, then −1. (+1/0) lies 0.93 eV above the valence-band top and 2.98 eV below the conduction-band bottom. (0/−1) lies 2.71 eV above the valence-band top and 1.20 eV below the conduction-band bottom.", "At a charge of +1, with two unpaired electrons and 73% of the atoms' spin on one Ni, it has 2 O at 1.76 Å, where Cu had 2 O at 1.81 Å. At a charge of 0, with one unpaired electron and 88% of the atoms' spin on one Ni, it has 2 O at 1.78 Å, where Cu had 2 O at 1.81 Å. At a charge of −1, it has 2 O at 1.84 Å, where Cu had 2 O at 1.81 Å, and lies 0.3 Å off the site.", "Formation energy, not settled: 1.29 eV with the Fermi level in mid-gap (0.36 eV at the valence-band top and 0.09 eV at the conduction-band bottom), under the conditions of growth that favour the defect most, with chemical potentials, counted from the elements at 0 K, of −0.79 eV for Ni and 0.00 eV for Cu, in equilibrium with elemental Cu, solid Y₂O₃ from the Materials Project and solid NiO from the Materials Project. These energies put the crystal 21 meV per atom above its competing phases of other formulas, which is within the functional's error, so it is taken as level with them, which narrows the chemical potentials' range or fixes them.", "At a charge of −1 the defect can capture a hole from the valence-band top, which frees 2.71 eV. Its luminescence isn't settled, since its levels aren't, so these numbers are only for information. The atoms then move, by 4.1 amu^½ Å in mass-weighted distance, and give 0.61 eV to phonons, so the emission peaks at 2.10 eV. Of that relaxation, 0.23 eV is the correction for the cell's size, mostly for the ions' polarisation beyond it. The motion and its forces are only those within the cell. By the forces that set off that motion, the phonons' mean energy is 43 meV, and so the Huang–Rhys factor is 14. That makes the band 0.38 eV wide at half its height in the cold, and 0.46 eV at 300 K. The two states' parabolas cross 1.8 eV up, which is the classical barrier to capture without light. Any error in HSE06's gap passes into these energies.", "At a charge of −1 at least one starting structure didn't settle, or rearranged the whole cell, and is left out. Where Ni has a partly filled d or f shell, its levels are less sure, since r²SCAN misplaces such a shell.", "Another form of this crystal is 1 meV per atom lower, so this one may be unstable to a distortion that this supercell can't hold."]}, "run_times": {"this_property": ["Our DFT code, r²SCAN single point (4 atoms, 196 k-points): 4 s on 4 vCPUs (AMD EPYC).", "Our DFT code, HSE06 single point with band energies, 2 runs (4 atoms, 196 k-points): 15 s (bands at 1 k-point) and 17 s (bands at 3 k-points) on 16 vCPUs (AMD EPYC).", "Our DFT code, r²SCAN single point with band energies (4 atoms, 320 k-points, bands at 4 k-points): 4 s on 4 vCPUs (AMD EPYC).", "Our DFT code, r²SCAN DFPT Γ-point phonons, permittivity and Born charges with their ground state (4 atoms, 256 k-points, further k-points of its own for the field's response): 19 s on 4 vCPUs (AMD EPYC).", "pydefect, finite-size charge corrections, 20 runs: 1 to 4 s each on 4 vCPUs (AMD EPYC), summing to 54 s.", "Its runs, timed or not, include those on the perfect crystal, and any on an element, but not those behind its hull of competing phases."]}}